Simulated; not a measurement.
{"formula": "Ba3V2O8", "space_group": "R-3m", "property": "the gap's shift by zero-point motion and by warming, and its slope", "method": {"name": "the gap with temperature, starting from the crystal as relaxed in r²SCAN", "program": "VASP 6.6.1; our DFT code; the learned potential PET-OMAD; the learned potential PET-MAD", "settings": {"functional": "r2SCAN"}, "run_in": "r²SCAN", "by_quantity": ["band gap: r²SCAN's gap plus its shift to 300 K, by r²SCAN's harmonic phonons, and in part a learned potential's expansion of a structure that it relaxed and DFT didn't", "slope of the gap with temperature, zero-point shift of the gap: r²SCAN's harmonic phonons, and in part a learned potential's expansion of a structure that it relaxed and DFT didn't"], "in_general": "Second-order perturbation theory (Allen, Heine and Cardona, non-adiabatic) shifts the ground state's band edges by PBEsol's or r²SCAN's harmonic phonons, corrected for long polar waves. Thermal expansion comes from a learned potential, which relaxes the crystal itself, and its effect from the ground state's method. Anharmonicity, spin–orbit coupling and excitons are omitted. PBE's zero-point shifts mostly lie within 25% of measured ones (Miglio and others, 2020), and slopes are usually too gentle. A run that names no functional takes r²SCAN where the tool allows that for the crystal, and otherwise PBEsol. In our tests on 15 crystals, r²SCAN's zero-point shifts were 40% over measured ones at the median. PBEsol's shifts are ABINIT's or Quantum ESPRESSO 7.5's, with our own pseudopotentials. r²SCAN's are VASP's, from displaced supercells. Our scripts join the sums and work out α, the expansion, supercells' force constants and, outside ABINIT, the longest waves."}, "caution": "Some of these results are doubtful; see the notes after them.", "values": {"zero-point_shift_of_the_gap_with_r²SCAN's_phonons_in_meV": -623, "shift_of_the_gap_at_300_K_from_the_static_crystal's_with_r²SCAN's_phonons_in_meV": -954, "change_of_the_gap_with_temperature_near_300_K_with_r²SCAN's_phonons_in_meV/K": -1.648, "change_of_the_gap_with_temperature_near_300_K_at_a_fixed_lattice_with_r²SCAN's_phonons_in_meV/K": -1.588, "zero-point_shift_of_the_gap_at_a_fixed_lattice_with_r²SCAN's_phonons_in_meV": -615, "shift_of_the_gap_at_300_K_at_a_fixed_lattice_with_r²SCAN's_phonons_in_meV": -932, "band_gap_at_300_K_with_r²SCAN's_phonons_in_eV": 3.24, "Fröhlich_coupling_α_of_the_more_strongly_coupled_carrier_with_r²SCAN's_phonons": 7.9}, "structure": {"cell": {"a": 5.79, "c": 21.344}, "sites": [["Ba", "3a", 0, 0, 0], ["Ba", "6c", 0, 0, 0.2051], ["V", "6c", 0, 0, 0.4072], ["O", "6c", 0, 0, 0.3276], ["O", "18h", 0.161, 0.839, 0.5657]], "relaxed_in": "r²SCAN", "starting_structure": "a measured one from the Crystallography Open Database"}, "notes_on_the_results": {"notes": ["The gap with temperature, by the non-adiabatic theory of Allen, Heine and Cardona in VASP, with r²SCAN's electrons and harmonic phonons in the ground state's own cell. Between the ground state's band edges this calculation has a gap of 4.15 eV.", "At a fixed lattice, zero-point motion moves the valence edge (at the zone-boundary point k = (0, 0, 1.5)) by +291 meV and the conduction edge (at the zone-boundary point k = (0.5, 0, 0.5)) by −324, and so the gap by −615. At 300 K these are +474, −457 and −932 meV.", "For comparison, the long-range field of polar phonons alone would bind a hole by 265 meV (α = 7.9, with ⟨√m⟩² = 2.7 electron masses), and an electron by 247 meV (α = 7.4, with ⟨√m⟩² = 2.3 electron masses). That is Fröhlich's αħω, with ε∞ = 3.7, ε₀ = 19.8 and a mean polar phonon of 34 meV. The Born charges and ε∞ are by perturbation theory in our DFT code, with r²SCAN.", "The phonons' mean energy is 41 meV. The atoms' root mean square displacements along one axis at 0 and 300 K are, in pm: O 6.7 and 12.4; V 3.9 and 7.7; Ba 4.0 and 10.3.", "The thermal expansion is by the quasi-harmonic approximation to first order, in the learned potential PET-OMAD, on a structure that the potential relaxed and DFT didn't. Put on the ground state's own cell, it changes the volume by +0.69% at 0 K and +1.80% at 300 K, by which temperature it has changed a by +0.52% and c by +0.76%. In r²SCAN that moves the gap by −9 and −22 meV, with a slope of −0.060 meV/K near 300 K. A second learned potential, PET-MAD, gives its own expansion, likewise of a structure that it relaxed, by which the gap in r²SCAN moves by −9 and −22 meV, with a slope of −0.061 meV/K. Such potentials' expansions are typically 10 to 20% off measurement, and they often err on which axis expands more.", "In all, the gap lies −623 meV from the static crystal's at 0 K, and −954 meV at 300 K. Near 300 K it changes by −1.648 meV/K: −1.588 by vibrations and −0.060 by expansion. With r²SCAN's static gap of 4.19 eV, that leaves 3.24 eV at 300 K.", "The phonons were calculated in one supercell, of 104 atoms and with one wave vector for its electrons, and interpolated to a mesh of 16×16×16, with a correction for longer polar waves. Halving that mesh moves the shifts at 0 and 300 K by 11 and 7 meV, and the slope by 0.01 meV/K. A hole couples so strongly that it may well trap itself, which this theory leaves out. An electron couples so strongly that it may well trap itself, which this theory leaves out. The sum's broadening, of 20 meV, makes the polar phonons' part of the slope a tenth or two too steep."], "on_the_method": {"caveats": ["A hole couples so strongly that it may well trap itself, which this theory leaves out. An electron couples so strongly that it may well trap itself, which this theory leaves out.", "A second learned potential, PET-MAD, gives its own expansion, likewise of a structure that it relaxed, by which the gap in r²SCAN moves by −9 and −22 meV, with a slope of −0.061 meV/K. Such potentials' expansions are typically 10 to 20% off measurement, and they often err on which axis expands more."]}}, "run_times": {"this_calculation": ["Our DFT code, r²SCAN single point, 8 runs (13 atoms): from 7 s (4×4×4 k-mesh) to 12 s (196 k-points) on 4 vCPUs (AMD EPYC), summing to 85 s.", "Our DFT code, r²SCAN DFPT permittivity and Born charges with their ground state (13 atoms, 4×4×4 k-mesh, further k-points of its own for the field's response): 6 s on 16 vCPUs (AMD EPYC).", "The learned potential PET-OMAD, relaxation, and quasi-harmonic phonons in supercells (13-atom unit cell): 79 s on 4 vCPUs (AMD EPYC).", "Our DFT code, r²SCAN single point with band energies, 7 runs (13 atoms, bands at 27 k-points): from 7 s to 8 s (both of those: 50 k-points) on 4 vCPUs (AMD EPYC), summing to 55 s.", "The learned potential PET-MAD, relaxation, and quasi-harmonic phonons in supercells (13-atom unit cell): 1.9 min on 4 vCPUs (AMD EPYC)."]}}